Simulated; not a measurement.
{"formula": "CuInTe2", "space_group": "I-42d", "property": "point defect", "of": {"defect": "interstitial Cu"}, "method": {"name": "HSE06 supercell at one k-point, with the atoms held where r²SCAN+rVV10 left them after a search in PBEsol, and corrected for its size", "program": "VASP 6.6.1, with our DFT code for the band gap and the permittivities, and pydefect 0.10.1 for the correction", "known_error": "This sort of defect wasn't checked systematically, but donors' levels deeper than 0.1 eV were 0.3 eV from measured ones on average, and anion vacancies' 0.5 eV."}, "notes": ["Where Cu has a partly filled d or f shell, its levels are less sure, since its structures and spins are r²SCAN's, and a hybrid too can misplace such a shell.", "Only its likeliest places were calculated, so a lower one may have been missed. Only the nearest neighbours are listed, so longer bonds may be left out.", "A shallow level's depth isn't the hybrid's own, since the model takes its mass and permittivity from the study in r²SCAN.", "The remaining notes are on the crystal's structure and ground state.", "The ground state's two gaps alone don't show whether spin–orbit coupling has inverted the bands.", "r²SCAN+rVV10 puts Cu's and Ag's filled d levels too high, so such a compound's gap is typically 0.6 to 1.1 eV too narrow, and can close.", "With spin–orbit coupling a gap in r²SCAN+rVV10 is usually too narrow, unless the bands are inverted, so it needn't be nearer the real one than the gap without."], "caution": "Some of these results are doubtful; see the notes after them.", "structure": {"cell": {"a": 6.197, "c": 12.416}, "sites": [["Cu", "4a", 0, 0, 0], ["In", "4b", 0, 0, 0.5], ["Te", "8d", 0.2157, 0.25, 0.125]], "relaxed_in": "r²SCAN+rVV10", "starting_structure": "a measured one from the Crystallography Open Database"}, "values": {"host_band_gap_eV": 1.02, "stable_charges": [1, 0], "transition_levels": [{"charges": "+1/0", "above_valence_band_eV": 1.02, "below_conduction_band_eV": 0.0, "kind": "shallow donor"}]}, "ground_state": {"method": "r²SCAN+rVV10", "program": "our DFT code", "energy_above_hull_meV_per_atom": 0, "magnetic_order": "none"}, "notes_on_the_results": {"notes": ["Charges from +3 to −3 were calculated, in a supercell of 48 atoms whose images lie 11.6 Å apart. There, at one mean-value k-point, away from Γ, VASP relaxed 15 defect structures with PBEsol, and then, with r²SCAN+rVV10, the best at each charge that the defect held. A relaxation stops, often at its first step in the second functional, once it is predicted to gain under 4 meV more in the first or 8 meV in the second, and that gain is counted. One that runs out of steps may have up to 50 meV left. The size correction (after Kumagai and Oba) uses a static permittivity of 12.0 to 12.4 by axis, from our DFT code's perturbation theory with r²SCAN. That functional gives this crystal a direct gap of only 0.48 eV, so the permittivity is a rough one, from a coarse k-mesh that avoids the points of high symmetry.", "VASP then ran HSE06 on three of the defect's structures and on the perfect cell, with the atoms held. Those are the states that were stable in r²SCAN or might become so, and the hybrid hasn't tested any other charge. The valence-band top is the perfect cell's highest level, moved by r²SCAN's step from its k-point to the true top, and the gap of 1.0 eV is HSE06's by our DFT code. These values leave out spin–orbit coupling, which narrows the ground state's gap by 0.18 eV.", "As the Fermi level rises through the gap, the defect's charge goes from +1 to 0. (+1/0) is shallow: no deeper state of its electron was found, and a hydrogen-like model with a calculated band mass of 0.085 free-electron masses binds it by under 0.01 eV. No negative state was found to be stable in the gap (though the crossing (+1/−1) lies only 0.30 eV inside the conduction band).", "Counting from the valence-band top, the study from r²SCAN+rVV10's energies, in the same gap, has (+1/0) shallow, under 0.01 eV from the conduction-band bottom by a hydrogen-like model.", "At a charge of +1, it has 2 Cu at 2.48 to 2.51 Å, 3 Te at 2.63 Å and 1 In at 2.70 Å."]}, "run_times": {"this_property": ["Our DFT code, r²SCAN single point, 2 runs (8 atoms): 7 s (36 k-points) and 10 s (144 k-points) on 4 vCPUs (AMD EPYC).", "Our DFT code, r²SCAN single point with band energies, 3 runs (8 atoms): from 9 s (75 k-points, bands at 4 k-points) to 18 s (5×5×5 k-mesh, bands at 61 k-points) on 4 vCPUs (AMD EPYC), summing to 38 s.", "Our DFT code, HSE06 single point with band energies (8 atoms, 75 k-points, bands at 1 k-point): 62 s on 16 vCPUs (AMD EPYC).", "Our DFT code, r²SCAN DFPT permittivity and Born charges with their ground state (8 atoms, 32 k-points): 6.4 min on 4 vCPUs (AMD EPYC).", "Our DFT code, r²SCAN DFPT Γ-point phonons with their ground state (8 atoms, 32 k-points): 18 min on 4 vCPUs (AMD EPYC).", "pydefect, finite-size charge corrections, 19 runs: 1 to 3 s each on 4 vCPUs (AMD EPYC), summing to 40 s.", "Its runs, timed or not, include those on the perfect crystal, and the semilocal search for the defect's structures."]}}